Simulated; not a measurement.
{"formula": "GaN", "space_group": "F-43m", "property": "piezoelectric response", "method": {"name": "r²SCAN, from the Berry phases and stresses of strained cells, the Born charges and the vibrations at Γ, at 0 K", "program": "dft", "known_error": "In our tests of r²SCAN on three crystals like wurtzite, d₃₃ was 2 to 20% from the measured one, and a soft crystal's coefficients, or those whose electrons' and atoms' parts largely cancel, can be much further off."}, "notes": ["The coefficients are the independent ones of one domain, in Voigt's notation, with x along a and y in the plane of a and b. e is for a held strain, and d for a free crystal.", "The remaining notes are on the crystal's structure and ground state.", "The gap in r²SCAN is typically 20 to 30% too narrow, by our tests."], "values": {"largest_longitudinal_e_C_per_m2": 0.41, "largest_longitudinal_d_pC_per_N": 1.3, "largest_shear_d_pC_per_N": 2.2, "size_of_hydrostatic_d_pC_per_N": 0.0, "largest_longitudinal_g_mV_m_per_N": 14.4, "largest_thickness_coupling_k2_percent": 0.5, "largest_shear_thickness_coupling_k2_percent": 0.9, "largest_clamped_film_e31f_C_per_m2": 0.36, "largest_harvesting_figure_GPa": 1.4, "e_C_per_m2": {"e14": 0.36}, "d_pC_per_N": {"d14": 2.2}, "elastic_constants_GPa": {"C11": 285, "C12": 153, "C44": 162}}, "measured": ["Measured: C11 285 GPa (4.7 K, picosecond acoustics).", "Measured on GaN (F-43m): C12 149 GPa (film, 515 nm, 295 K, surface Brillouin scattering).", "Measured on GaN (F-43m): C44 157.7 GPa (film, 515 nm, 295 K, surface Brillouin scattering)."], "structure": {"cell": {"a": 4.498}, "sites": [["Ga", "4a", 0, 0, 0], ["N", "4c", 0.25, 0.25, 0.25]], "relaxed_in": "r²SCAN", "starting_structure": "a calculated one from the Open Quantum Materials Database"}, "ground_state": {"method": "r²SCAN", "program": "dft", "energy_above_hull_meV_per_atom": 7, "magnetic_order": "none"}, "notes_on_the_results": {"notes": ["The longitudinal e is largest in size along [111], at +0.41 C/m². Of that, −1.02 comes from the electrons with the atoms held, and +1.43 from the atoms' shifts, which follow the vibration at 546 cm⁻¹ (83% N and 17% Ga, by kinetic energy).", "A plate's most nearly longitudinal thickness vibration has a coupling k² of up to 0.5%, with the plate's normal along [111]. Along it, the static permittivity with the cell held is 9.9, and the stiffness against stretching is 413 GPa. A shear thickness vibration's k² is up to 0.9%, with the normal along [110].", "In a film that its substrate holds in the plane, the transverse coefficient e₃₁,f, which is the charge on its faces for a stretch in the plane, is up to 0.36 C/m² in size, with the film's normal along [001]. The harvesting figure e₃₁,f²/ε is up to 1.4 GPa, with the normal along [001], where the film's relative permittivity is 9.9.", "In size, the largest longitudinal d is 1.3 pC/N, along [111]. The largest voltage coefficient g of a plate with electrodes on its faces, which is d over the free crystal's permittivity, both along its normal, is 14.4 mV m/N, along [111]. The largest shear coefficient of any cut is 2.2 pC/N in size, with the field along [001], and the shear in the plane normal to the field. The crystal isn't polar, so an equal pressure on all sides gives no polarisation.", "The remaining notes are on the crystal's structure and ground state.", "The crystal lies 7 meV per atom above another structure of this formula, one from the Materials Project in space group P6_3mc."]}, "run_times": {"this_property": ["r²SCAN DFPT Γ-point phonons, permittivity and Born charges with their ground state (2 atoms, 9×9×9 k-mesh, 10×10×10 k-mesh for the field's response in a reduced basis): 38 s on 4 vCPUs (AMD EPYC).", "r²SCAN single point with Berry-phase polarisation, 3 runs (2 atoms, 8×8×8 k-mesh): 2 to 3 s each on 4 vCPUs (AMD EPYC), summing to 8 s.", "Together these used 3.1 vCPU-minutes."]}}